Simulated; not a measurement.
{"formula": "AgNiSbS3", "space_group": "P2_12_12_1", "property": "point defect", "of": {"defect": "Ni on Sb's site"}, "method": {"name": "HSE06 supercell at one k-point, with the atoms held where r²SCAN left them after a search in PBEsol, and corrected for its size", "program": "VASP 6.6.1, with our DFT code for the band gap and the permittivities, and pydefect 0.10.1 for the correction"}, "notes": ["Charges from +1 to −3 were calculated, in a supercell of 96 atoms whose images lie 12.8 Å apart. There, at one mean-value k-point, away from Γ, VASP relaxed 26 defect structures with PBEsol, and then, with r²SCAN, the best at each charge that the defect held. A relaxation stops, often at its first step in the second functional, once it is predicted to gain under 4 meV more in the first or 8 meV in the second, and that gain is counted. One that runs out of steps may have up to 50 meV left. The size correction (after Kumagai and Oba) uses a static permittivity of 15 to 21 by axis.", "Where Ni has a partly filled d or f shell, its levels are less sure, since its structures and spins come from semilocal functionals, and a hybrid too can misplace such a shell.", "Only the nearest neighbours are listed, so longer bonds may be left out.", "The remaining notes are on the crystal's structure and ground state.", "r²SCAN puts Cu's and Ag's filled d levels too high, so such a compound's gap is typically 0.6 to 1.1 eV too narrow, and can close."], "structure": {"cell": {"a": 5.075, "b": 7.727, "c": 13.024}, "sites": [["Ag", "4a", 0.0277, 0.1283, 0.4399], ["Ni", "4a", 0.018, 0.6125, 0.7445], ["Sb", "4a", -0.0054, 0.1524, 0.1333], ["S", "4a", 0.1638, 0.1246, 0.911], ["S", "4a", 0.1952, 0.3563, 0.7097], ["S", "4a", 0.2126, 0.6047, 0.8942]], "relaxed_in": "r²SCAN", "starting_structure": "a calculated one from the Open Quantum Materials Database"}, "values": {"host_band_gap_eV": 1.72, "stable_charges": [0, -1], "transition_levels": [{"charges": "0/-1", "above_valence_band_eV": 0.81, "below_conduction_band_eV": 0.92}]}, "ground_state": {"method": "r²SCAN", "program": "our DFT code", "energy_above_hull_meV_per_atom": 33, "magnetic_order": "none"}, "notes_on_the_results": {"notes": ["VASP then ran HSE06 on three of the defect's structures and on the perfect cell, with the atoms held. Those are the states that were stable in r²SCAN or might become so, with any other spin that lay lowest in PBEsol but that neither of the two could hold, and the hybrid hasn't tested any other charge. The valence-band top is the perfect cell's highest level, moved by r²SCAN's step from its k-point to the true top, and the gap of 1.7 eV is HSE06's by our DFT code. These values leave out spin–orbit coupling, which narrows the ground state's gap by 0.02 eV.", "As the Fermi level rises through the gap, the defect's charge goes from 0 to −1. (0/−1) lies 0.81 eV above the valence-band top and 0.92 eV below the conduction-band bottom. No positive state was found to be stable in the gap.", "Counting from the valence-band top, the study from r²SCAN's energies, in the same gap, has (0/−1) at 0.95 eV.", "At a charge of −1, it has 4 S at 2.14 to 2.39 Å, where Sb had 3 S at 2.47 to 2.55 Å, and lies 1.1 Å off the site. At a charge of 0, with one unpaired electron and 79% of the atoms' spin on one Ni, it has 4 S at 2.14 to 2.38 Å, where Sb had 3 S at 2.47 to 2.55 Å, and lies 1.0 Å off the site."], "on_the_method": {"known_error": "This sort of defect wasn't checked systematically, but donors' levels deeper than 0.1 eV were 0.3 eV from measured ones on average, and anion vacancies' 0.5 eV."}}, "run_times": {"this_property": ["Our DFT code, r²SCAN single point (24 atoms, 24 k-points): 36 s on 4 vCPUs (Intel Xeon).", "Our DFT code, HSE06 single point with band energies (24 atoms, 30 k-points, bands at 7 k-points): 3.8 min on 32 vCPUs (AMD EPYC).", "Our DFT code, r²SCAN single point with band energies (24 atoms, 48 k-points, bands at 4 k-points): 69 s on 4 vCPUs (Intel Xeon).", "Our DFT code, r²SCAN DFPT Γ-point phonons, permittivity and Born charges with their ground state (24 atoms, 80 k-points, further k-points of its own for the field's response): 9.6 min on 16 vCPUs (Intel Xeon).", "pydefect, finite-size charge corrections, 32 runs: 2 to 4 s each on 4 vCPUs, summing to 69 s.", "Its runs, timed or not, include those on the perfect crystal, and the semilocal search for the defect's structures."]}}